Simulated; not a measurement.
{"formula": "Rb2BaSrCl6", "space_group": "P2_1/c", "property": "Bader charges", "method": {"name": "r²SCAN+rVV10, with Bader's analysis of the density", "program": "our DFT code", "known_error": "In our tests on over 100 crystals, our DFT code's and VASP's mean charges of an element differed by 0.01 e in the median, and by about 0.3 e at most, in perchlorates, where our DFT code's match a calculation with all the electrons."}, "notes": ["A Bader charge is not an oxidation state: in a salt it's usually smaller, and in an alloy it also counts how the atoms share the space.", "Our own script averages the atoms' charges, and gives any maximum of the density on a bond between two like atoms of a non-metal or metalloid to those atoms.", "The remaining notes are on the crystal's structure and ground state.", "The gap of a halide in r²SCAN+rVV10 is typically 25 to 35% too narrow, by our tests."], "values": {"mean_charges_e": {"Rb": 0.87, "Ba": 1.61, "Sr": 1.63, "Cl": -0.83}, "mean_basin_volumes_Å3": {"Rb": 29.3, "Ba": 27.2, "Sr": 18.6, "Cl": 38.9}}, "structure": {"cell": {"a": 7.641, "b": 8.171, "c": 13.389, "beta": 124.6}, "sites": [["Rb", "4e", 0.2786, 0.0767, 0.7502], ["Ba", "2a", 0, 0, 0], ["Sr", "2d", 0.5, 0, 0.5], ["Cl", "4e", 0.1316, 0.0498, 0.2581], ["Cl", "4e", 0.2606, 0.69, 0.0629], ["Cl", "4e", 0.3843, 0.204, 0.0663]], "relaxed_in": "r²SCAN+rVV10", "starting_structure": "a calculated one from the Alexandria database"}, "ground_state": {"method": "r²SCAN+rVV10", "program": "our DFT code", "energy_above_hull_meV_per_atom": 56, "magnetic_order": "none"}, "run_times": {"this_property": ["Our DFT code, r²SCAN+rVV10 single point with Bader charges (20 atoms, 60 k-points): 9 s on 16 vCPUs (AMD EPYC)."]}}